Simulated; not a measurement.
{"formula": "Zn2BeO3", "space_group": "Imm2", "property": "point defect", "of": {"defect": "Al on Be's site"}, "method": {"name": "r²SCAN supercell at one k-point, searched from several starting structures in PBEsol, relaxed in VASP, given its energies by single points in our DFT code, corrected for its size, and set against HSE06's band edges", "program": "VASP 6.6.1 for the supercells' structures, with our DFT code for their energies, our DFT code for the band edges and the permittivity, and pydefect 0.10.1 for the correction", "known_error": "Twenty donors' levels were 0.15 eV from measured ones on average, but the seven deeper than 0.1 eV were 0.4 off and the worst 1.4; formation energies were 0.5 eV off for Schottky and Frenkel pairs, nearly all in halides, and a like calculation of neutral oxygen vacancies was 0.8 eV off. All those tests but the oxygen vacancies' had VASP's energies for the supercells, and not our DFT code's. The cells weren't relaxed again in our DFT code, which would usually change the energies only slightly."}, "notes": ["Charges from +1 to −1 were calculated, in a supercell of 96 atoms whose images lie 10.6 Å apart. There, at one mean-value k-point, away from Γ, VASP relaxed ten defect structures with PBEsol, and then, with r²SCAN, the best at each charge that the defect held. A relaxation stops, often at its first step in the second functional, once it is predicted to gain under 4 meV more in the first or 8 meV in the second, and that gain is counted. One that runs out of steps may have up to 50 meV left. The size correction (after Kumagai and Oba) uses a static permittivity of 8.0 to 10.5 by axis.", "The remaining notes are on the crystal's structure and ground state.", "The gap of an oxide of Zn, Cd, In or tetravalent Sn in r²SCAN is often half the real one."], "caution": "Some of these results are doubtful; see the notes after them.", "structure": {"cell": {"a": 2.985, "b": 9.104, "c": 4.371}, "sites": [["Zn", "4d", 0, 0.3382, 0], ["Be", "2a", 0, 0, 0.0028], ["O", "2b", 0, 0.5, 0.298], ["O", "4d", 0, 0.1483, 0.2114]], "relaxed_in": "r²SCAN", "starting_structure": "a calculated one from the Alexandria database"}, "values": {"host_band_gap_eV": 3.57, "stable_charges": [1, 0], "further_charges_may_be_stable": true, "transition_levels": [{"charges": "+1/0", "above_valence_band_eV": 3.52, "below_conduction_band_eV": 0.06, "kind": "shallow donor"}], "formation_energy_with_fermi_level_at_valence_band_top_eV": {"+1": -2.63, "0": 0.89}, "formation_energy_with_fermi_level_in_mid_gap_eV": -0.84, "growth_for_these_energies": {"favours_the_defect": "most", "chemical_potentials_from_elements_at_0_K_eV": {"Al": -3.59, "Be": -2.68}, "in_equilibrium_with": ["the phases into which the crystal would decompose, in its place", "elemental Zn", "solid BeO from the Materials Project", "solid ZnO from the Materials Project", "solid ZnAl₂O₄ from the Materials Project"]}}, "ground_state": {"method": "r²SCAN", "program": "our DFT code", "energy_above_hull_meV_per_atom": 64, "magnetic_order": "none"}, "notes_on_the_results": {"notes": ["Aligned by the mean electrostatic potential, HSE06's valence-band top lies 0.93 eV below r²SCAN's, and its conduction-band bottom 0.32 eV above r²SCAN's, whose gap is 2.33 eV with the supercell's settings. Unless it is said below, a deep level stays put while those edges move, so its depth changes by that edge's shift.", "The formation energies and levels are from single points in our DFT code with r²SCAN, at the same k-point, on the structures that VASP relaxed: the perfect cell's and the defect's at a charge of +1. The elements' energies are our DFT code's too, as the chemical potentials are. The structures, the spins, the orbitals that decide which states count and the band masses are VASP's. So are r²SCAN's own gap and band edges above.", "The level (+1/0) is shallow: no deeper state of its electron was found by a search that began in PBEsol, and a hydrogen-like model with a calculated band mass of 0.32 free-electron masses binds it by roughly 0.055 eV.", "At a charge of +1, it has 4 O at 1.74 to 1.78 Å, where Be had 4 O at 1.63 to 1.74 Å.", "These energies put the crystal 64 meV per atom above its competing phases of other formulas, so it is taken as level with them, which narrows the chemical potentials' range or fixes them.", "At a charge of −1 the extra electrons spread widely from each of the search's usual starting structures that settled in PBEsol, whose conduction band lies too low. So four distorted starting structures were relaxed again at a k-point where that band lies 1.07 eV higher. None gave a settled structure with those electrons localised in the gap. A DX centre isn't ruled out.", "O₂ is taken as no richer than at 1000 K and 1 bar, and all else is at 0 K. With the Fermi level less than 2.63 eV above the valence-band top its energy is below zero, so it would form until it had pushed the Fermi level back. No growth is in equilibrium with so unstable a crystal. Its own atoms' chemical potentials are on average 0.06 eV higher than those that are used, and one element's may be many times that, which would shift the formation energies, but not the levels.", "Only the nearest neighbours are listed, so longer bonds may be left out. HSE06 often makes so wide a gap too narrow, by a few tenths of an eV or, in the widest, by over 2 eV, so levels may lie further from one edge or both than is given, and one just inside the true gap may be missed. The edges' error also passes into the formation energies of charged states, and of those with a shallow or localised carrier."]}, "run_times": {"this_property": ["Our DFT code, r²SCAN single point, 3 runs: from 5 s (6 atoms, 144 k-points) to 26 s (96 atoms, 1 k-point) on 4 vCPUs (Intel Xeon), summing to 49 s.", "Our DFT code, HSE06 single point (6 atoms, 144 k-points): 10 s on 16 vCPUs (AMD EPYC).", "Our DFT code, r²SCAN single point with band energies (6 atoms, 384 k-points, bands at 4 k-points): 4 s on 4 vCPUs (AMD EPYC).", "Our DFT code, r²SCAN DFPT Γ-point phonons, permittivity and Born charges with their ground state (6 atoms, 243 k-points, further k-points of its own for the field's response): 36 s on 4 vCPUs (Intel Xeon 6975P-C).", "pydefect, finite-size charge corrections, 9 runs: 2 to 3 s each on 4 vCPUs (AMD EPYC), summing to 26 s.", "Its runs, timed or not, include those on the perfect crystal, and any on an element, but not those behind its hull of competing phases."]}}